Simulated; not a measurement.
{"formula": "Zr3Ti2Co4", "space_group": "C2/m", "property": "magnetic ground state among collinear orders", "method": {"name": "r²SCAN", "program": "dft", "known_error": "On metals of V to Ni other than oxides and halides in our tests, it told rightly whether a magnet has a net moment or is an antiferromagnet in 82 of 96, made strong magnets' net moments 14% too large on average, and gave moments to 13 of 22 that have no magnetic order. Its competing phases and elements may have used any of our builds. Put on one zero, their energies agreed within 0.13 meV per atom in nine of ten, but about one magnetic run in fifty ended in another state."}, "notes": ["The moments are spins alone, and a site's is that within a sphere whose radius is about 0.4 of its atom's shortest bond.", "A label such as Co1 counts that element's sites, in the structure's order.", "r²SCAN puts the magnetic metals Cr, Fe and Co too low in energy beside many of their compounds, so one that has been made can seem unstable, most of all where that element is among its competing phases.", "Plain r²SCAN's moments in the antiferromagnetic metals that we tested were about right where the measured ones are large, but 1 to 2 μB too high where those are about 2 μB or less. Plain r²SCAN also gives moments, small or large, to many metals that have no magnetic order."], "caution": "Some of these results are doubtful; see the notes after them.", "values": {"magnetic_order": "antiferromagnetic", "kind_of_order_is_decided_in_this_method": false, "net_moment_μB_per_formula_unit": 0.0, "site_moments_μB": {"Ti": [0.18, -0.18], "Co1": [0.28, -0.28], "Co2": [0.44, -0.44]}, "list_of_orders": [{"order": "spins opposed in none of the Co1–Co1 pairs at 2.42 Å and all of the Co2–Co2 pairs at 3.85 Å (0.1 μB on Ti)", "energy_meV_per_magnetic_atom": -0.6}, {"order": "spins opposed in all of the Co1–Co1 pairs at 2.42 Å and all of the Co2–Co2 pairs at 3.85 Å (0.1 μB on Ti)", "energy_meV_per_magnetic_atom": -0.5}, {"order": "no moments", "energy_meV_per_magnetic_atom": 0}]}, "structure": {"cell": {"a": 9.092, "b": 3.951, "c": 8.036, "beta": 97.31}, "sites": [["Zr", "2a", 0, 0, 0], ["Zr", "4i", 0.3705, 0, 0.6145], ["Ti", "4i", 0.3238, 0, 0.2086], ["Co", "4i", 0.0813, 0, 0.6308], ["Co", "4i", 0.2944, 0, 0.9096]], "relaxed_in": "r²SCAN", "starting_structure": "a calculated one from the Alexandria database"}, "ground_state": {"method": "r²SCAN", "program": "dft", "energy_above_hull_meV_per_atom": 163}, "notes_on_the_results": {"notes": ["By their coarse meshes of k-points, the list's energies can be several meV off.", "The magnetic order is undecided, since the lowest states are too close to rank with confidence. The values are for one of them. Spins are parallel out to 2.77 Å, and opposed in all of the Co2–Co2 pairs at 3.83 Å and in none of the Co1–Co1 pairs at 3.95 Å. DFT often gives a metal weak moments that the real one lacks, so this one's may not be real.", "This is the lowest state found from 28 collinear starts. The list's distances and energies, per Co, are from rougher runs with fewer k-points, on the structure relaxed from parallel spins. The order that ends lowest has all of Co2–Ti at 2.38 Å, none of Co1–Co1 at 2.42 Å and all of Co2–Co2 at 3.85 Å opposed. With the two compared states relaxed and with the full k-points, this state lies 0.7 meV per Co below the state without moments."]}}